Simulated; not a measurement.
{"formula": "ZrCl2", "space_group": "R3m", "property": "relaxed structure and ground state", "method": {"name": "r²SCAN+rVV10", "program": "dft", "in_general": "The crystal is relaxed with density functional theory in a plane-wave PAW code, using r²SCAN+rVV10, with spin. That is r²SCAN, a meta-GGA functional, with the nonlocal rVV10 term for dispersion forces. DFT starts from a learned potential's guess (PET-MAD or PET-OMat) where that lies near the starting structure, and from the starting structure too where the guess goes far. A few collinear magnetic orders are tried wherever a moment survives, and the relaxation keeps the starting symmetry unless such an order lowers it. All this is at 0 K, for perfectly ordered crystals, without zero-point energy, spin–orbit coupling or a Hubbard U."}, "values": {"volume_Å3_per_atom": 21.42, "density_g_per_cm3": 4.19, "formation_energy_eV_per_atom": -2.04, "cohesive_energy_eV_per_atom": 4.91, "band_gap_eV": 1.02, "least_direct_gap_eV": 1.57, "magnetic_order": "none"}, "structure": {"cell": {"a": 3.389, "c": 19.378}, "sites": [["Zr", "3a", 0, 0, 0], ["Cl", "3a", 0, 0, 0.245], ["Cl", "3a", 0, 0, 0.4217]], "relaxed_in": "r²SCAN+rVV10", "starting_structure": "a measured one from the Crystallography Open Database", "before_relaxation": {"space_group": "R3m", "cell": {"a": 3.382, "c": 19.38}, "sites": [["Zr", "3a", 0, 0, 0], ["Cl", "3a", 0, 0, 0.246], ["Cl", "3a", 0, 0, 0.421]]}}, "measured": ["Measured at an unlisted temperature: a = 3.382 Å and c = 19.380 Å (Vestnik Moskovskogo Universiteta, Khimiya 14, 67, 1973; COD 1530902). The relaxed volume is 0.4% larger. In the measured cell, the relaxed fractional coordinates put every atom within 0.02 Å of its measured place."], "notes_on_the_results": {"notes": ["Relaxed ZrCl₂: space group R3m, 3 atoms in the primitive cell, 21.42 Å³ per atom, 4.19 g/cm³", "Neighbours: Zr has 6 Cl at 2.60 Å and 6 Zr at 3.39 Å [ZrCl₆ trigonal prism]. Cl1 has 3 Zr at 2.60 Å. Cl2 has 3 Zr at 2.60 Å.", "The strongest bonds, judged by their lengths, form layers, and the shortest contact between those is Cl–Cl at 3.61 Å.", "Formation energy: −2.040 eV per atom, from ω-Zr (space group P6/mmm, lower in r²SCAN+rVV10 than its usual form) and Cl₂ molecules.", "Cohesive energy: 4.91 eV per atom, from free atoms. The elements' own are Zr 5.98, Cl 1.31. The calculated values leave out spin–orbit coupling.", "Magnetism: no moments. No lower state came from starting with parallel or opposed spins.", "Band gap (r²SCAN+rVV10): 1.02 eV, indirect, from a point near k = (0.34, 0.34, 0.14) to a point near k = (0.11, 0.12, 0.02). The least direct gap is 1.57 eV, at the zone-boundary point k = (0, 0, 1.5). Here k is in the reciprocal axes of the conventional cell."]}, "run_times": {"this_calculation": ["r²SCAN+rVV10 single point, 3 runs: from 5 s (3 atoms, 100 k-points, light settings) to 40 s (6 atoms, 50 k-points, spin-polarised, light settings) on 4 vCPUs (Intel Xeon), summing to 72 s.", "r²SCAN+rVV10 relaxation, 2 runs (3 atoms): 52 s (196 k-points, 9 steps) and 54 s (722 k-points, 4 steps) on 4 vCPUs (Intel Xeon).", "r²SCAN+rVV10 single point with band energies, 3 runs (3 atoms, 196 k-points): from 7 s (bands at 15 k-points) to 12 s (bands at 100 k-points) on 4 vCPUs (Intel Xeon), summing to 28 s.", "Together these used 14 vCPU-minutes."]}}